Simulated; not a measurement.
{"title": "Selective deposition: HfCl₄ [hafnium tetrachloride] on a layer of the inhibitor Si(nPr)Cl₃ [trichloro(propyl)silane] on bare Ru(0001)", "layer": {"each_molecule_binds_by": "Si(nPr)Cl₃ → SiC₃H₇Cl* + 2 Cl*", "molecules_in_the_full_cell": 2, "molecules_per_nm2": 1.3, "note": "The layer is taken as given here, whether or not it would form and last at a process's temperature."}, "notation": "A star marks what is bound to the surface, and an inhibitor's group is written as its formula in square brackets.", "series": [{"series": "Selective deposition: HfCl₄ [hafnium tetrachloride] on a layer of Si(nPr)Cl₃ [trichloro(propyl)silane] on each surface", "what_changes": "the surface"}, {"series": "Selective deposition: each precursor on a layer of Si(nPr)Cl₃ [trichloro(propyl)silane] on bare Ru(0001)", "what_changes": "the precursor"}, {"series": "Selective deposition: HfCl₄ [hafnium tetrachloride] on a layer of each inhibitor on bare Ru(0001)", "what_changes": "the inhibitor"}], "method": {"slab": "The slab was cut from the bulk crystal, with 4 atomic layers. The lowest 2 are held at the bulk's places. Its pattern was then repeated in a wider cell. Learned potentials proposed the layer's packing. For this record DFT relaxed all but the 50 held atoms of the slab's 128 (Ru₁₀₀Si₂C₆H₁₄Cl₆), in a periodic cell of 13.49 by 13.49 Å at 120° (1.57 nm²) that is 25 Å high. Those atoms and that height are the full layer's.", "dft": "Plane-wave PAW DFT, with a cutoff of 510 eV (around which the plane waves fade out), a 2×2 mesh of k-points shifted from Γ by 0.5 and 0.5 of a step, Gaussian smearing of 0.2 eV and a dipole correction. Each gas is one molecule in a box, at the same cutoff. Structures were converged on r²SCAN+rVV10's own forces, to 0.05 eV/Å, or at worst 0.1, unless a doubt says otherwise, by our optimiser, in which a learned potential only chooses the next point. Each energy is then a single point with a search for lower electronic states, magnetic ones included. The values in optB88-vdW and rev-vdW-DF2 are such single points on r²SCAN+rVV10's structures, and not those methods' own minima or saddles.", "search": "The structures were proposed by the potential PET-MAD (PET-MAD-S 1.6, learned from r²SCAN without spin), with D3(BJ) added. For binding, the whole precursor was dropped on the layer from up to 32 starts, and the lowest were briefly annealed with the layer. A reaction's own start counts as bound too, unless the potential's way in to it has a hump that would hinder it. A lower start behind such a hump is noted, or listed as a reaction if it binds by over 1.8 eV. Each search's energies count from the lowest, in DFT, of a few forms of the layer alone, among them any lower one that it had itself made. These reactions were searched, unless a note says otherwise: the sort that is fastest on the clean face and up to two others, at the roomiest places that the layer leaves, and the likeliest of a few sorts of attack on the inhibitor. For each, the precursor was lowered into the layer from up to 32 starts, held with its bonds half made, and annealed. The lowest structures were climbed to saddles, or scanned along those bonds. Where the top was low, the precursor was also drawn back out by stages, to look for a higher point on its way in. DFT then converged the best path's top and its products, but didn't follow the path between them. A saddle has a negative curvature in DFT along the reacting bonds, and may have soft unstable motions besides. Where none was reached, the top is a structure that springs held, without the springs' energy, which can lie above or below the true saddle. Where the way in has a top too, the values are for the one whose free energy at 500 K is estimated to be higher, and each rate takes whichever is higher by its own method and temperature. A second learned potential also annealed some of the best structures, and its structure is used where DFT found that clearly lower. A lower pose or path, or another reaction altogether, may exist.", "states": "All of these are r²SCAN+rVV10's, unless a key names another method. An atom's number is its place in the cell, and a bonded neighbour is any atom within about 1.3 times the sum of the covalent radii, which at a saddle can be a mere contact. Energies count from the surface before the step, with any arriving gas far away. The dipole is the whole cell's, and is positive where its positive end is on top. The room above a site is the mean distance to the inhibitors' nearest heavy atom from points 1.5, 3 and 4.5 Å above it, each counted up to 6 Å. Positions are those of the precursor and the atoms that hold it, with the vacuum along +z.", "rates": "Rates are by transition-state theory, from each named method's energies on r²SCAN+rVV10's structures, with a value for each temperature. The spread is the range of the methods' logarithms. rev-vdW-DF2 and optB88-vdW are close kin, so their agreement shows little. Gases are ideal, with their translation, rigid rotation, symmetry number and spin. Vibrations from the clean face are r²SCAN+rVV10's harmonic ones for the same sort of state without the inhibitor, so they leave out any entropy that crowding takes. Estimated vibrations come from a rule of ours, which turns a gas's rigid motions into soft vibrations and is fitted to calculated ones, so their prefactors are only typical ones. On 919 calculated states, most of them outside that fit, it misses the free energy's thermal part by 12% on average (about 13-fold in a rate at 280 °C), and by far more with bulky ligands, so it's shifted to match a like calculated state where there is one. Every site is taken to cover 0.2 nm², to match the calculated one, to ignore its neighbours and to trap each molecule that strikes it while it's empty. Desorption follows from that by detailed balance. “At once” marks a constant over kT/h, about 10¹³ s⁻¹, where this theory fails and no spread is given. A reaction's rate is how fast an unreacted site is converted for good, if that were its only reaction. A product can fall back until its by-product leaves, or until a further step uses it up, which is assumed to take a second. Only the time that a site spends unreacted is counted, so a rate can exceed that step's. The rate includes the wait for a molecule, so it can't exceed the collisions, and methods that all reach that limit may still differ on the barrier. Tunnelling, other conformers and a weakly bound molecule's free gliding are left out, so the spread isn't the whole error. These are single steps on an ideal face, and not rates of growth."}, "known_errors": ["This method's transition states missed our check against measurements: r²SCAN+rVV10 put 18 of 19, mostly of small molecules on silicon and metals, lower against the gas than experiments do, and was off by 0.38 eV on average (76% of their mean size, or 3.7 decades in a rate at 250 °C), and rev-vdW-DF2 by 0.30 eV (59%). A second check judged r²SCAN+rVV10's mean errors by pass marks that we fixed beforehand. Its measurements are mostly of small molecules, and its desorptions mostly of weakly bound ones, near 200 K. The 55 free-energy barriers to desorption from metals were 22% off, mostly too high, which passes, but is no better than guessing one value for all (rev-vdW-DF2 was 30% off, mostly too low, and misses). Without Au and Ag r²SCAN+rVV10's error is 32%, which would miss. The 31 on bare oxides and graphite were 18% off, which passes (rev-vdW-DF2 was 29% off, and misses). The 20 prefactors of desorption were 1.5 decades off, mostly too high, which only just passes, but is no better than guessing one value for all. The 16 free-energy barriers to a first reaction on metals were 26% off, mostly too low, which misses (rev-vdW-DF2 was 26% off, mostly too low, and misses). The 14 free-energy barriers to a layer's decomposition on metals were 51% off, mostly too high, which misses, and is no better than guessing one value for all (rev-vdW-DF2 was 50% off, and misses). The worst was four times too high, in a perfect layer that left its fragments no free site, and 3 more layers gave no value. The 10 chances that a precursor reacts at a collision were 4.2 decades off, too high in 8, which misses, and is no better than guessing one value for all (rev-vdW-DF2 was 4.0 decades off, too high in 8, and misses). About half of those references are our estimates from the dose that saturates a face, whereas the calculation is for its best site. The 12 chances that H₂ or CH₄ reacts at a collision with a metal were 1.6 decades off, too high in 12, which passes (rev-vdW-DF2 was 1.0 decades off, too high in 10, and passes). The 43 full layers' densities were 27% off, which misses. On metals the outcome was right for 42 of 43 molecules that react on heating, and 18 of 27 that leave whole, which misses. Another 5 of its slowest cases hadn't ended. No rate was checked for a precursor of Mo, Ru or Hf, on a native oxide, or for any precursor on a layer.", "The layer is one packing in a small periodic cell, on an ideal slab, and a missing molecule repeats in every cell. A real layer has a range of gaps, and boundaries and dirt, and can spread aside to make room. A co-reactant can also change it, as by hydrolysing a silane's remaining ligands. So these numbers don't say whether a real film grows. No barrier in a layer has been checked against a measurement.", "Forty cases on layers were searched again, from another seed and with twice the effort. In r²SCAN+rVV10, 76 bound states moved by 0.06 eV on average (5% of the binding), and three were lower by 0.2 to 0.9 eV. 126 reactions' tops moved by 0.15 eV (13% of their mean distance from the gas's level): 12 were lower by 0.2 to 1.3 eV, and 14 higher by 0.2 to 1.0. So the fastest rate at 250 °C moved over a hundredfold on 17 of 75 faces. Both searches share their potentials and their rules for sites, and can miss the same path.", "Outside the rates, energies are electronic ones, extrapolated to no smearing, with no zero-point, thermal or entropy terms and no spin–orbit coupling. They hold for this slab and coverage, and the slab's size wasn't varied for this case.", "These are calculated steps on ideal slabs, and no forecast of whether or where a film grows, even where the methods agree. A rule that we built on such steps called 22 of 50 published cases of selective deposition rightly (44%), where always saying “no selectivity” gets 25."], "on_the_full_layer": {"the_layer_alone": {"room_above_the_roomiest_site_Å": 3.5, "work_function_eV": 4.51, "dipole_e_Å": 0.55}, "binding": {"doubts": ["Some of these results are doubtful; see the notes after them."], "value": {"quantity": "adsorption energy of the whole precursor, which is negative where it binds", "eV": {"r²SCAN+rVV10": -2.41, "optB88-vdW": -2.05, "rev-vdW-DF2": -1.99}, "agreement": "The slab's 3 methods with dispersion agree on the sign, and span 0.42 eV, or 17% of r²SCAN+rVV10's value."}, "held_by": "bonding of its Hf to the face's Ru, bonding of its Hf to an inhibitor's Cl and bonding of its Cl to the face's Ru", "shortest_distances_Å": {"its Hf to the face's Ru": 2.75, "its Hf to an inhibitor's Cl": 2.49}, "height_of_its_Hf_above_the_undisturbed_layer's_highest_heavy_atom_Å": -3.2, "bader_charge_of_the_bound_molecule_e": -0.12, "notes_on_the_results": {"doubts": ["The search moved inhibitors by up to 1.6 Å across the face, and the energies include that. No barrier to those moves was calculated, so the layer may block more than this shows."]}}, "reactions": [{"sort": "scission of its Hf–Cl bond", "equation": "HfCl₄ → HfCl₃* + Cl*", "outcome": "DFT converged a saddle, which in the learned potential leads from the whole precursor to the products.", "doubts": ["Some of these results are doubtful; see the notes after them."], "values": [{"quantity": "energy of the saddle, from the layer and the gas apart", "eV": {"r²SCAN+rVV10": -2.11, "optB88-vdW": -1.66, "rev-vdW-DF2": -1.68}, "agreement": "The slab's 3 methods with dispersion agree on the sign, and span 0.45 eV, or 21% of r²SCAN+rVV10's value."}, {"quantity": "barrier, from the bound precursor to the saddle", "eV": {"r²SCAN+rVV10": 0.3, "optB88-vdW": 0.39, "rev-vdW-DF2": 0.31}, "agreement": "The slab's 3 methods with dispersion span 0.09 eV, or 30% of r²SCAN+rVV10's value."}, {"quantity": "that top less the same reaction's on the clean face, each from its own reactants apart, in its own cell and at its own best site, which needn't be the same one", "eV": {"r²SCAN+rVV10": 0.71, "optB88-vdW": 0.58, "rev-vdW-DF2": 0.65}, "agreement": "The slab's 3 methods with dispersion agree on the sign, and span 0.13 eV, or 18% of r²SCAN+rVV10's value."}, {"quantity": "reaction energy with all the products on the surface, from the layer and the gas apart", "eV": {"r²SCAN+rVV10": -2.84, "optB88-vdW": -2.41, "rev-vdW-DF2": -2.41}, "agreement": "The slab's 3 methods with dispersion agree on the sign, and span 0.43 eV, or 15% of r²SCAN+rVV10's value."}], "states": [{"state": "the reaction's top", "energy_eV": -2.11, "lengths_Å": {"Hf129–Cl133": 2.7, "Hf129–Ru100": 3.34, "Cl133–Ru83": 2.85}, "height_of_its_Hf_above_the_undisturbed_layer's_highest_heavy_atom_Å": -3.3, "bonded_neighbours_Å": {"Ru83": "9 Ru at 2.56 to 2.73", "Ru100": "Cl114 2.49, 9 Ru at 2.60 to 2.77, Hf129 3.34", "Hf129": "Cl132 2.37, Cl131 2.42, Cl114 2.50, Cl133 2.70, Cl130 2.79, Ru99 2.64, Ru79 2.81, Ru78 3.28, Ru100 3.34", "Cl133": "Ru78 2.40, Hf129 2.70"}, "bader_charges_e": {"Ru83": 0.07, "Ru100": 0.09, "Hf129": 2.16, "Cl133": -0.57}, "work_function_eV": 4.77, "dipole_e_Å": 0.29}, {"state": "the products on the surface", "energy_eV": -2.84, "lengths_Å": {"Hf129–Cl133": 4.46, "Hf129–Ru100": 2.95, "Cl133–Ru83": 2.45}, "height_of_its_Hf_above_the_undisturbed_layer's_highest_heavy_atom_Å": -3.4, "bonded_neighbours_Å": {"Ru83": "Cl133 2.45, 9 Ru at 2.55 to 2.72", "Ru100": "Cl114 2.45, 9 Ru at 2.56 to 2.82, Hf129 2.95", "Hf129": "Cl132 2.36, Cl130 2.46, Cl131 2.48, Cl114 2.55, Ru99 2.58, Ru100 2.95, Ru79 3.18, Ru95 3.41", "Cl133": "Ru82 2.44, Ru83 2.45, Ru78 2.51"}, "bader_charges_e": {"Ru83": 0.13, "Ru100": 0.0, "Hf129": 2.11, "Cl133": -0.47}, "work_function_eV": 4.77, "dipole_e_Å": 0.3}], "positions_Å": {"the reaction's top": "Ru78 6.73 0.79 12.32; Ru79 4.00 0.85 12.35; Ru83 5.42 3.10 12.31; Ru94 6.77 -3.86 12.29; Ru95 4.07 -3.90 12.29; Ru99 5.45 -1.59 12.37; Ru100 2.68 -1.57 12.37; Hf129 4.83 -0.47 14.68; Cl130 5.45 -3.16 14.29; Cl131 3.36 1.46 14.70; Cl132 5.87 -0.84 16.78; Cl133 6.48 1.68 14.54"}, "notes_on_the_results": {"doubts": ["Its own way in had a hump, which isn't counted, since in the learned potential another pose gets to the face more easily. No path between the two was searched.", "The search moved inhibitors by up to 3.3 Å across the face, and the energies include that. No barrier to those moves was calculated, so the layer may block more than this shows."]}}], "not_searched": ["No further reaction was searched, since in the learned potential the precursor reacts freely with the face itself."], "rates": {"celsius": [150, 250, 350], "gas_pressure_Pa": 10, "log10_collisions_with_a_site_per_second": [4.2, 4.1, 4.1], "the_whole_molecule": {"vibrations": "estimated", "entropy_of_adsorption_J_per_mol_K_at_250_C_and_1_bar": -186, "desorption": {"log10_prefactor_per_second_at_250_C": 17.6, "arrhenius_activation_energy_eV_at_250_C": {"r²SCAN+rVV10": 2.35, "rev-vdW-DF2": 1.93, "optB88-vdW": 1.99}, "log10_rate_constant_per_second": {"r²SCAN+rVV10": [-10.4, -5.0, -1.4], "rev-vdW-DF2": [-5.4, -1.0, 2.0], "optB88-vdW": [-6.1, -1.6, 1.5], "spread": [5.0, 4.0, 3.4]}}, "log10_share_of_sites_taken_if_it_did_not_react": {"r²SCAN+rVV10": [0.0, 0.0, 0.0], "rev-vdW-DF2": [0.0, 0.0, 0.0], "optB88-vdW": [0.0, 0.0, 0.0], "spread": [0.0, 0.0, 0.0]}}, "reactions": [{"equation": "HfCl₄ → HfCl₃* + Cl*", "note": "By r²SCAN+rVV10 at 350 °C its product mostly falls back, so its rate rests on the assumed further step, and would be higher if that is quicker.", "vibrations": "from the clean face and estimated", "over_its_transition_state_from_the_bound_molecule": {"log10_prefactor_per_second_at_250_C": 13.1, "arrhenius_activation_energy_eV_at_250_C": {"r²SCAN+rVV10": 0.35, "rev-vdW-DF2": 0.36, "optB88-vdW": 0.43}, "log10_rate_constant_per_second": {"r²SCAN+rVV10": [9.0, 9.8, 10.3], "rev-vdW-DF2": [8.9, 9.7, 10.2], "optB88-vdW": [8.0, 8.9, 9.6], "spread": [1.0, 0.9, 0.7]}}, "log10_reverse_rate_constant_per_second": {"r²SCAN+rVV10": [3.8, 5.5, 6.6], "rev-vdW-DF2": [3.8, 5.5, 6.6], "optB88-vdW": [3.6, 5.3, 6.5], "spread": [0.2, 0.2, 0.1]}, "log10_rate_of_first_reaching_its_product_per_site_per_second": {"r²SCAN+rVV10": [4.2, 4.1, 4.1], "rev-vdW-DF2": [4.2, 4.1, 4.1], "optB88-vdW": [4.2, 4.1, 4.1], "spread": [0.0, 0.0, 0.0]}, "log10_rate_per_site_per_second": {"r²SCAN+rVV10": [4.1, 3.9, 3.6], "rev-vdW-DF2": [4.1, 3.8, 3.5], "optB88-vdW": [3.9, 3.5, 3.1], "spread": [0.2, 0.4, 0.5]}}]}}, "on_the_layer_with_one_molecule_missing": {"the_layer_alone": {"room_above_the_roomiest_site_Å": 5.2, "work_function_eV": 4.69, "dipole_e_Å": 0.42}, "binding": {"value": {"quantity": "adsorption energy of the whole precursor, which is negative where it binds", "eV": {"r²SCAN+rVV10": -3.0, "optB88-vdW": -2.51, "rev-vdW-DF2": -2.5}, "agreement": "The slab's 3 methods with dispersion agree on the sign, and span 0.50 eV, or 17% of r²SCAN+rVV10's value."}, "held_by": "bonding of its Hf to the face's Ru and bonding of its Cl to the face's Ru", "shortest_distances_Å": {"its Cl to the face's Ru": 2.47, "its Hf to the face's Ru": 2.52}, "height_of_its_Hf_above_the_undisturbed_layer's_highest_heavy_atom_Å": -1.2, "bader_charge_of_the_bound_molecule_e": -0.35}, "reactions": [{"sort": "scission of its Hf–Cl bond", "equation": "HfCl₄ → HfCl₃* + Cl*", "outcome": "DFT converged a saddle.", "doubts": ["Some of these results are doubtful; see the notes after them."], "values": [{"quantity": "energy of the saddle, from the layer and the gas apart", "eV": {"r²SCAN+rVV10": -2.86, "optB88-vdW": -2.34, "rev-vdW-DF2": -2.36}, "agreement": "The slab's 3 methods with dispersion agree on the sign, and span 0.52 eV, or 18% of r²SCAN+rVV10's value."}, {"quantity": "barrier, from the bound precursor to the saddle", "eV": {"r²SCAN+rVV10": 0.14, "optB88-vdW": 0.17, "rev-vdW-DF2": 0.15}, "agreement": "The slab's 3 methods with dispersion span 0.03 eV, or 21% of r²SCAN+rVV10's value."}, {"quantity": "that top less the same reaction's on the clean face, each from its own reactants apart, in its own cell and at its own best site, which needn't be the same one", "eV": {"r²SCAN+rVV10": -0.04, "optB88-vdW": -0.1, "rev-vdW-DF2": -0.03}, "agreement": "The slab's 3 methods with dispersion agree on the sign, and span 0.07 eV, about a value near zero."}, {"quantity": "reaction energy with all the products on the surface, from the layer and the gas apart", "eV": {"r²SCAN+rVV10": -2.97, "optB88-vdW": -2.45, "rev-vdW-DF2": -2.48}, "agreement": "The slab's 3 methods with dispersion agree on the sign, and span 0.52 eV, or 18% of r²SCAN+rVV10's value."}], "states": [{"state": "the reaction's top", "energy_eV": -2.86, "lengths_Å": {"Hf115–Cl119": 3.11, "Hf115–Ru84": 2.49, "Cl119–Ru87": 2.77}, "height_of_its_Hf_above_the_undisturbed_layer's_highest_heavy_atom_Å": -1.2, "bonded_neighbours_Å": {"Ru84": "Hf115 2.49, 9 Ru at 2.55 to 2.78", "Ru87": "9 Ru at 2.56 to 2.72, Cl119 2.77", "Hf115": "Cl117 2.35, Cl118 2.42, Cl116 2.43, Cl119 3.11, Ru84 2.49, Ru79 3.13, Ru80 3.22", "Cl119": "Ru83 2.48, Ru88 2.53, Ru87 2.77, Hf115 3.11"}, "bader_charges_e": {"Ru84": -0.43, "Ru87": 0.03, "Hf115": 2.07, "Cl119": -0.56}, "work_function_eV": 4.73, "dipole_e_Å": 0.35}, {"state": "the products on the surface", "energy_eV": -2.97, "lengths_Å": {"Hf115–Cl119": 3.88, "Hf115–Ru84": 2.52, "Cl119–Ru87": 2.46}, "height_of_its_Hf_above_the_undisturbed_layer's_highest_heavy_atom_Å": -1.2, "bonded_neighbours_Å": {"Ru84": "Hf115 2.52, 9 Ru at 2.57 to 2.78", "Ru87": "Cl119 2.46, 9 Ru at 2.59 to 2.72", "Hf115": "Cl117 2.34, Cl116 2.40, Cl118 2.42, Ru84 2.52, Ru80 2.94, Ru79 3.10", "Cl119": "Ru87 2.46, Ru88 2.51, Ru83 2.51"}, "bader_charges_e": {"Ru84": -0.4, "Ru87": 0.08, "Hf115": 2.04, "Cl119": -0.5}, "work_function_eV": 4.71, "dipole_e_Å": 0.37}], "positions_Å": {"the reaction's top": "Ru79 4.10 0.78 12.37; Ru80 1.33 0.77 12.38; Ru83 5.40 3.14 12.29; Ru84 2.66 3.15 12.26; Ru87 6.76 5.45 12.31; Ru88 4.04 5.44 12.32; Hf115 2.82 2.49 14.65; Cl116 4.64 0.89 14.85; Cl117 2.11 4.13 16.18; Cl118 1.10 0.80 14.87; Cl119 5.19 4.48 14.37"}, "notes_on_the_results": {"doubts": ["Its saddle wasn't followed down to the reactants and the products.", "The search moved inhibitors by up to 3.2 Å across the face, and the energies include that. No barrier to those moves was calculated, so the layer may block more than this shows."]}}], "not_searched": ["No further reaction was searched, since in the learned potential the precursor reacts freely with the face itself."], "rates": {"celsius": [150, 250, 350], "gas_pressure_Pa": 10, "log10_collisions_with_a_site_per_second": [4.2, 4.1, 4.1], "the_whole_molecule": {"vibrations": "estimated", "entropy_of_adsorption_J_per_mol_K_at_250_C_and_1_bar": -186, "desorption": {"log10_prefactor_per_second_at_250_C": 17.6, "arrhenius_activation_energy_eV_at_250_C": {"r²SCAN+rVV10": 2.94, "rev-vdW-DF2": 2.44, "optB88-vdW": 2.44}, "log10_rate_constant_per_second": {"r²SCAN+rVV10": [-17.4, -10.7, -6.2], "rev-vdW-DF2": [-11.5, -5.9, -2.2], "optB88-vdW": [-11.5, -6.0, -2.2], "spread": [5.9, 4.8, 4.0]}}, "log10_share_of_sites_taken_if_it_did_not_react": {"r²SCAN+rVV10": [0.0, 0.0, 0.0], "rev-vdW-DF2": [0.0, 0.0, 0.0], "optB88-vdW": [0.0, 0.0, 0.0], "spread": [0.0, 0.0, 0.0]}}, "reactions": [{"equation": "HfCl₄ → HfCl₃* + Cl*", "note": "By r²SCAN+rVV10 at 150 °C its product mostly falls back, so its rate rests on the assumed further step, and would be higher if that is quicker, as when its parts move apart on the metal or one of them desorbs.", "vibrations": "from the clean face and estimated", "over_its_transition_state_from_the_bound_molecule": {"log10_prefactor_per_second_at_250_C": 13.1, "arrhenius_activation_energy_eV_at_250_C": {"r²SCAN+rVV10": 0.19, "rev-vdW-DF2": 0.19, "optB88-vdW": 0.21}, "log10_rate_constant_per_second": {"r²SCAN+rVV10": [10.9, 11.3, 11.6], "rev-vdW-DF2": [10.8, 11.3, 11.6], "optB88-vdW": [10.6, 11.1, 11.4], "spread": [0.3, 0.2, 0.2]}}, "log10_reverse_rate_constant_per_second": {"r²SCAN+rVV10": [11.2, 11.5, 11.6], "rev-vdW-DF2": [11.1, 11.3, 11.5], "optB88-vdW": [11.3, 11.5, 11.7], "spread": [0.2, 0.2, 0.2]}, "log10_rate_of_first_reaching_its_product_per_site_per_second": {"r²SCAN+rVV10": [4.2, 4.1, 4.1], "rev-vdW-DF2": [4.2, 4.1, 4.1], "optB88-vdW": [4.2, 4.1, 4.1], "spread": [0.0, 0.0, 0.0]}, "log10_rate_per_site_per_second": {"r²SCAN+rVV10": [-0.3, -0.2, 0.0], "rev-vdW-DF2": [-0.2, -0.1, 0.0], "optB88-vdW": [-0.7, -0.4, -0.3], "spread": [0.5, 0.3, 0.3]}}]}}, "run_times": ["annealing of the layer with the learned potential PET-MAD and D3(BJ), 2 runs (114 to 128 atoms): 208 to 460 s each on 16 vCPUs (AMD EPYC, Intel Xeon).", "search for the precursor's poses on the layer with the learned potential PET-MAD and D3(BJ), 2 runs (119 to 133 atoms): 396 to 495 s each on 16 vCPUs (Intel Xeon).", "search for the precursor's reaction in the layer with the learned potential PET-MAD and D3(BJ), 2 runs (119 to 133 atoms): 2,312 to 3,096 s each on 16 vCPUs (AMD EPYC).", "r²SCAN+rVV10 relaxation of a molecule in the DFT code, with the learned potential PET-MAD choosing the steps (5 atoms): 25 s on 8 vCPUs (AMD EPYC).", "r²SCAN+rVV10 single point of a molecule in the DFT code, with a search for lower electronic states (5 atoms): 30 s on 8 vCPUs (AMD EPYC).", "r²SCAN+rVV10 relaxation, with the learned potential PET-MAD choosing the steps, 9 runs (114 to 133 atoms): 148 to 540 s each on 16 vCPUs (AMD EPYC, Intel Xeon).", "anneals by molecular dynamics, and relaxations with a learned potential, and not DFT, 6 runs (119 to 133 atoms): 118 to 205 s each on one shared H100.", "r²SCAN+rVV10 single point, with a search for lower electronic states, 8 runs (114 to 133 atoms): 1,393 to 5,406 s each on 16 vCPUs (AMD EPYC, Intel Xeon).", "r²SCAN+rVV10 search for a saddle in the DFT code, with the learned potential PET-MAD choosing the steps, 4 runs (119 to 133 atoms): 288 to 1,840 s each on 16 vCPUs (AMD EPYC, Intel Xeon).", "rev-vdW-DF2 single point, with a search for lower electronic states, 8 runs (114 to 133 atoms): 588 to 2,004 s each on 16 vCPUs (AMD EPYC, Intel Xeon).", "optB88-vdW single point, with a search for lower electronic states, 8 runs (114 to 133 atoms): 616 to 1,885 s each on 16 vCPUs (AMD EPYC, Intel Xeon).", "rev-vdW-DF2 single point of a molecule in the DFT code, with a search for lower electronic states (5 atoms): 24 s on 8 vCPUs (AMD EPYC).", "optB88-vdW single point of a molecule in the DFT code, with a search for lower electronic states (5 atoms): 24 s on 8 vCPUs (AMD EPYC)."]}